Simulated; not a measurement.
{"formula": "Ti6MoRh5", "space_group": "Cmmm", "property": "orbital make-up of the electronic states", "method": {"name": "r²SCAN, with Löwdin's projections of the states", "program": "our DFT code", "known_error": "In our tests on 61 crystals, our DFT code and VASP agreed within 0.05 eV on a centre and 1 point on a share nine times in ten, but another choice of orbitals often changes a share by 10 to 60% of itself, and typically moves a centre by 0.1 eV, or by 0.3 for an early metal's d and 0.7 for a metal's p."}, "notes": ["Our DFT code projects the states on free atoms' orbitals, made orthogonal by Löwdin's method, and our own script averages over energy, so counts and shares are approximate.", "A shell's centre is the mean energy of the middle 80% of its filled states, over all its element's atoms, and its marks are the means around their 10% and 90% points. Its count includes its share of the bonds, so a formally empty shell has one too.", "Energies are from the Fermi level, and states are counted down to −12 eV, or −17 for Ti 3d and Mo 4d. A shell may have gaps between its marks, so its centre is a mean and needn't be a level. Weight in a distant band can pull a mark far out, and the centre too.", "Densities of states are of both spins, and are converged to about 5%, except beside narrow peaks and in dips. Those at the Fermi level are averaged over about 0.1 eV, so beside a steep edge they take in its tail.", "The rest of the states lies in shells that aren't named, such as most elements' outer s, or in no orbital, as between the atoms. Most metals' empty p shells aren't projected on, so their neighbours' counts and shares take in part of that weight."], "structure": {"cell": {"a": 4.345, "b": 13.044, "c": 6.267}, "sites": [["Ti", "4k", 0, 0, 0.2473], ["Ti", "8n", 0, 0.3348, 0.2493], ["Mo", "2b", 0.5, 0, 0], ["Rh", "2c", 0.5, 0, 0.5], ["Rh", "4i", 0, 0.1694, 0], ["Rh", "4j", 0, 0.167, 0.5]], "relaxed_in": "r²SCAN", "starting_structure": "a calculated one from the Alexandria database"}, "values": {"filled_shells": {"Ti 3d": {"electrons_per_atom": 2.8, "centre_eV": -2.74, "lower_mark_eV": -4.8, "upper_mark_eV": -0.6}, "Mo 4d": {"electrons_per_atom": 5.6, "centre_eV": -2.27, "lower_mark_eV": -4.5, "upper_mark_eV": -1.2}, "Rh 4d": {"electrons_per_atom": 8.3, "centre_eV": -3.66, "lower_mark_eV": -5.0, "upper_mark_eV": -2.0}}, "states_at_the_fermi_level_per_eV_per_atom": 0.9, "mean_states_per_eV_per_atom_in_ranges_from_the_fermi_level": {"−1.5 to 0 eV": 0.54, "−0.3 to 0 eV": 0.63, "0 to 0.3 eV": 1.15, "0 to 1.5 eV": 1.59}, "shares_at_the_fermi_level_percent": {"Ti 3d": 53, "Rh 4d": 34, "Mo 4d": 2, "the rest": 11}, "states_at_the_fermi_level_per_eV_per_atom_of_its_element": {"Ti 3d": 0.95, "Mo 4d": 0.26, "Rh 4d": 0.73}}, "ground_state": {"method": "r²SCAN", "program": "our DFT code", "energy_above_hull_meV_per_atom": 8, "magnetic_order": "none"}, "notes_on_the_results": {"notes": ["Within 1.5 eV of the Fermi level the density of states, per eV and atom and averaged over about 0.1 eV, is highest (1.94) at +0.80 eV. Within 1.5 eV of the Fermi level it is lowest (0.28) at −0.55 eV."]}, "run_times": {"this_property": ["Our DFT code, r²SCAN single point with density of states (12 atoms, 486 k-points, 2,816-point k-mesh for the density of states): 46 s on 16 vCPUs (AMD EPYC)."]}}